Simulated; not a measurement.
{"formula": "K2BaBr6", "space_group": "P-1", "property": "Bader charges", "method": {"name": "r²SCAN+rVV10, with Bader's analysis of the density", "program": "our DFT code", "known_error": "In our tests on over 100 crystals, our DFT code's and VASP's mean charges of an element differed by 0.01 e in the median, and by about 0.3 e at most, in perchlorates, where our DFT code's match a calculation with all the electrons."}, "notes": ["Sites are numbered by element in the order of the structure's list, and are given only where an element's atoms differ by 0.05 e or more.", "A Bader charge is not an oxidation state: in a salt it's usually smaller, and in an alloy it also counts how the atoms share the space.", "Our own script averages the atoms' charges, and gives any maximum of the density on a bond between two like atoms of a non-metal or metalloid to those atoms.", "The remaining notes are on the crystal's structure and ground state.", "The gap of a halide in r²SCAN+rVV10 is typically 25 to 35% too narrow, by our tests."], "structure": {"cell": {"a": 4.681, "b": 7.977, "c": 8.991, "alpha": 69, "beta": 82.82, "gamma": 76.11}, "sites": [["K", "2i", 0.23, 0.6152, 0.7102], ["Ba", "1a", 0, 0, 0], ["Br", "2i", 0.1631, 0.6634, 0.3223], ["Br", "2i", 0.3036, 0.1009, 0.5511], ["Br", "2i", 0.3601, 0.2557, 0.0701]], "relaxed_in": "r²SCAN+rVV10", "starting_structure": "a calculated one from the Alexandria database"}, "values": {"mean_charges_e": {"K": 0.85, "Ba": 1.57, "Br": -0.55}, "charges_of_unlike_sites_e": {"Br1": -0.66, "Br2": -0.18, "Br3": -0.8}, "mean_basin_volumes_Å3": {"K": 21.4, "Ba": 28.3, "Br": 38.8}}, "ground_state": {"method": "r²SCAN+rVV10", "program": "our DFT code", "energy_above_hull_meV_per_atom": 41, "magnetic_order": "none"}, "run_times": {"this_property": ["Our DFT code, r²SCAN+rVV10 single point with Bader charges (9 atoms, 140 k-points): 15 s on 16 vCPUs (Intel Xeon)."]}}